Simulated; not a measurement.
{"formula": "Ba2GeSe2S2", "space_group": "P2_1/m", "property": "Seebeck coefficient against doping and temperature", "of": {"carriers": "holes"}, "method": {"name": "Boltzmann equation at a constant relaxation time, on r²SCAN's bands with spin–orbit coupling and without rVV10", "program": "The DFT code and BoltzTraP2 26.3.1", "known_error": "In our only tests with gaps over 1 eV in r²SCAN, on three oxides and TiCoSb, whose gaps reach 2.2 eV, it fell short of all 14 measured coefficients, typically by a third. Our checks add no k-points between the lines that a note describes, so a value can occasionally be off by several times what they show, above all where many bands cross near an edge, as in a supercell."}, "notes": ["Each mass is that of one parabolic band with as many holes and the same conductivity or Seebeck coefficient.", "The values without an axis are for grains of all orientations side by side. In so low a symmetry the axes are the conductivity's principal ones, which are found anew at each doping and temperature.", "While one sign of carrier conducts, the coefficient depends on how the relaxation time changes with energy, and not on its length. The second set of values has scattering in proportion to the density of states, which in doped crystals missed measurements by more, nearly always falling short, and sometimes had the wrong sign.", "The highest power factor is sought among the dopings of 10¹⁷ to 10²¹ per cm³ that give the coefficient the carriers' own sign, and leave the Fermi level within 0.5 eV of the gap.", "Doping only moves the Fermi level in the static crystal's bands, which is crude at 10²¹ per cm³. Phonon drag and polarons are left out, and whether the crystal can be so doped or so heated isn't calculated.", "The remaining notes are on the crystal's structure and ground state.", "The gap in r²SCAN+rVV10 is typically 20 to 30% too narrow, by our tests."], "values": {"net_doping_per_cm3": [1e+18, 1e+19, 1e+20, 1e+21], "seebeck_coefficient_microvolt_per_K": {"300 K": [508, 313, 142, 31], "600 K": [609, 412, 222, 65], "900 K": [666, 468, 274, 104]}, "seebeck_coefficient_with_scattering_by_density_of_states_microvolt_per_K": {"300 K": [442, 248, 81, 17], "600 K": [539, 342, 155, 24], "900 K": [599, 401, 208, 44]}, "seebeck_coefficient_by_axis_microvolt_per_K": {"best conducting": {"300 K": [510, 315, 144, 36], "600 K": [614, 416, 227, 66], "900 K": [668, 470, 275, 99]}, "second": {"300 K": [503, 308, 135, 12], "600 K": [598, 401, 210, 61], "900 K": [661, 463, 270, 116]}, "third": {"300 K": [503, 308, 132, -4], "600 K": [588, 391, 198, 68], "900 K": [656, 459, 266, 136]}}, "conductivity_over_relaxation_time_1e18_per_ohm_m_s": {"300 K": [0.032, 0.31, 2.8, 16], "600 K": [0.024, 0.24, 2.2, 14], "900 K": [0.018, 0.18, 1.8, 12]}, "conductivity_over_relaxation_time_by_axis_1e18_per_ohm_m_s": {"best conducting": {"300 K": [0.071, 0.71, 6.4, 41], "600 K": [0.056, 0.55, 5.2, 35], "900 K": [0.043, 0.43, 4.1, 29]}, "second": {"300 K": [0.014, 0.14, 1.2, 5.5], "600 K": [0.01, 0.099, 0.91, 4.9], "900 K": [0.0073, 0.072, 0.68, 4.5]}, "third": {"300 K": [0.0099, 0.098, 0.85, 2.6], "600 K": [0.0068, 0.067, 0.6, 2.7], "900 K": [0.0048, 0.047, 0.44, 2.8]}}, "fermi_level_below_the_valence_band_top_eV": {"300 K": [-0.09, -0.03, 0.05, 0.22], "600 K": [-0.24, -0.12, 0.01, 0.21], "900 K": [-0.43, -0.25, -0.06, 0.18]}, "conductivity_mass_in_electron_masses": {"300 K": [0.88, 0.9, 1.0, 1.7], "600 K": [1.2, 1.2, 1.3, 2.0], "900 K": [1.5, 1.5, 1.6, 2.3]}, "seebeck_mass_in_electron_masses": {"300 K": [1.1, 1.1, 1.2, 1.0], "600 K": [1.2, 1.2, 1.2, 1.1], "900 K": [1.3, 1.3, 1.3, 1.3]}, "highest_power_factor_over_relaxation_time_1e10_W_per_m_K2_s": {"300 K": 5.7, "600 K": 12, "900 K": 17}, "doping_at_that_power_factor_per_cm3": {"300 K": 1e+20, "600 K": 2e+20, "900 K": 4e+20}, "seebeck_coefficient_at_that_power_factor_microvolt_per_K": {"300 K": 132, "600 K": 165, "900 K": 174}, "gap_of_these_bands_eV": 2.26}, "structure": {"cell": {"a": 6.955, "b": 6.854, "c": 8.992, "beta": 108.91}, "sites": [["Ba", "2e", 0.211, 0.25, 0.0464], ["Ba", "2e", 0.2632, 0.25, 0.5682], ["Ge", "2e", 0.7918, 0.25, 0.208], ["Se", "2e", 0.592, 0.25, 0.3745], ["Se", "2e", 0.6297, 0.25, 0.9336], ["S", "4f", 0.0013, 0.0031, 0.734]], "relaxed_in": "r²SCAN+rVV10", "starting_structure": "a calculated one from the Open Quantum Materials Database"}, "ground_state": {"method": "r²SCAN+rVV10", "program": "dft", "energy_above_hull_meV_per_atom": 0, "magnetic_order": "none"}, "notes_on_the_results": {"notes": ["The bands have a gap of 2.26 eV, against a gap of 2.30 eV without spin–orbit coupling.", "Within 0.3 eV of their top, the valence bands have maxima at Γ (one valley).", "The sums count the calculated bands' states within 1.2 eV of the band edges, with BoltzTraP2's limit on the Fermi function's argument (fd._FD_XMAX) set to 60. For the second set, our script finds the mean squared velocity at each energy in bins of 0.005 meV, on up to eight randomly shifted k-meshes.", "BoltzTraP2 interpolated the bands from 538 k-points that symmetry leaves distinct, and misses further points near the edges by about 1 meV. The crystal's lattice planes lie up to 8.5 Å apart, so each k-point near a band edge was put on a line of 12 across the zone, at right angles to those planes. As a check, the sums were repeated with lines of half as many, and with a Fourier series that is smoother from one line to the next, each time with other random shifts. That changes the given tables of Seebeck coefficients and conductivities by 1% or less, with a coefficient's size taken as at least 86 μV/K and at most 500."]}, "run_times": {"this_property": ["r²SCAN single point, 2 runs (14 atoms): 18 s (24 k-points) and 34 s (96 k-points) on 4 vCPUs (AMD EPYC).", "r²SCAN single point with band energies (14 atoms, 24 k-points, bands at 75 k-points): 13 s on 16 vCPUs (AMD EPYC).", "r²SCAN single point with band energies (14 atoms, 24 k-points, bands at 5 k-points): 20 s on 4 vCPUs (AMD EPYC).", "r²SCAN+SOC single point with band energies, 3 runs (14 atoms, 24 k-points): from 34 s (bands at 33 k-points) to 70 s (bands at 116 k-points) on 16 vCPUs, summing to 2.4 min.", "r²SCAN+SOC single point with band energies, 2 runs (14 atoms, 24 k-points, bands at 183 k-points): 3.3 to 12 min each on 16 vCPUs (Intel Xeon).", "BoltzTraP2, band interpolation and Boltzmann transport, 3 runs (14 atoms, 12 bands): from 9 s to 17 s (both of those: 538 irreducible k-points) on 4 vCPUs (Intel Xeon), summing to 37 s.", "BoltzTraP2, band interpolation and search for valleys (14 atoms, 12 bands, 178 irreducible k-points): 3 s on 4 vCPUs (AMD EPYC).", "Together these used 5.0 vCPU-hours."]}}